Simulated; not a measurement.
{"formula": "AgAsS2", "space_group": "C2/c", "property": "band gap under pressure", "method": {"name": "r²SCAN, from cells of slightly less and more volume with the shape and atoms relaxed, at 0 K", "program": "dft", "known_error": "In our tests of r²SCAN on nine mostly stiff crystals without moments, the gap's dE/d ln V was on average 1.0 eV from the measured one and its dE/dP 7 meV per GPa, though a soft crystal's error per GPa can be many times that."}, "notes": ["The remaining notes are on the crystal's structure and ground state.", "A crystal with this formula and space group has been made, but this one began from another, predicted structure, and needn't have the same arrangement of atoms.", "r²SCAN puts Cu's and Ag's filled d levels too high, so such a compound's gap is typically 0.6 to 1.1 eV too narrow, and can close."], "values": {"gap_slope_with_pressure_meV_per_GPa": -143, "gap_slope_with_log_volume_eV": 2.97, "least_direct_gap_slope_with_log_volume_eV": 1.88, "hydrostatic_bulk_modulus_GPa": 20.8}, "structure": {"cell": {"a": 12.725, "b": 4.518, "c": 12.698, "beta": 93.53}, "sites": [["Ag", "4a", 0, 0, 0], ["Ag", "4e", 0, 0.421, 0.25], ["As", "8f", 0.2309, 0.067, 0.8612], ["S", "8f", 0.1012, 0.36, 0.9116], ["S", "8f", 0.1548, 0.077, 0.198]], "relaxed_in": "r²SCAN", "starting_structure": "a calculated one from the Open Quantum Materials Database"}, "ground_state": {"method": "r²SCAN", "program": "dft", "energy_above_hull_meV_per_atom": 0, "band_gap_eV": 1.8, "magnetic_order": "none"}, "notes_on_the_results": {"notes": ["With 2% less and more volume (steps of 0.02 in ln V), and the shape and atoms relaxed, the pressure changes by +0.45 and −0.38 GPa, which is a bulk modulus of 20.8 GPa. Each 1% of volume changes a by 0.07%, b by 0.59% and c by 0.33%, and the angles too.", "The r²SCAN gap changes by −59 meV when squeezed and by +60 meV when stretched, so dE/d ln V is 2.97 eV and dE/dP is −142.8 meV per GPa.", "The least direct gap changes by −37 meV when squeezed and by +38 meV when stretched, so its dE/d ln V is 1.88 eV and its dE/dP is −90.3 meV per GPa."]}, "run_times": {"this_property": ["r²SCAN relaxation in a fixed cell, 9 runs (16 atoms, 108 k-points): from 6 s (1 step) to 45 s (6 steps) on 16 vCPUs, summing to 3.0 min.", "r²SCAN single point with band energies, 3 runs (16 atoms, bands at 43 k-points): from 6 s to 8 s (both of those: 24 k-points) on 16 vCPUs (AMD EPYC), summing to 22 s.", "Together these used 54 vCPU-minutes."]}}